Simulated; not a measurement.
{"formula": "MgMn2O4", "space_group": "I4_1/a", "property": "orbital make-up of the electronic states", "method": {"name": "r²SCAN+U (U = 1.7 eV on Mn), with Löwdin's projections of the states", "program": "our DFT code", "known_error": "In our tests on eleven compounds of Cr to Ni, VASP's U, which acts on other orbitals than our DFT code's, gave the d states 1 to 9 points more of the valence edge, in one made the lowest empty state another band's, and moved the d states' centre up by up to 0.4 eV and the anion's p down by up to 0.6 in the five where those were compared, while another choice of orbitals often changes a share by 10 to 60% of itself."}, "notes": ["Our DFT code projects the states on free atoms' orbitals, made orthogonal by Löwdin's method, and our own script averages over energy, so counts and shares are approximate.", "A shell's centre is the mean energy of the middle 80% of its filled states, over all its element's atoms, and its marks are the means around their 10% and 90% points. Its count includes its share of the bonds, so a formally empty shell has one too.", "What a shell has below the lowest energy that is counted, as in the 2s bands of N, O and F, is left out, so its count can be short.", "Energies are from the valence-band top, and states are counted down to −12 eV. A shell may have gaps between its marks, so its centre is a mean and needn't be a level. Weight in a distant band can pull a mark far out, and the centre too.", "The U lowers the filled states of the shell that it acts on and raises the empty ones, so these figures depend on its size.", "The shares of the highest filled and the lowest empty state are means over any states that are degenerate with them. Those within 0.3 eV can differ, since a flatter band nearby can outweigh that state.", "The rest of the states lies in shells that aren't named, such as most elements' outer s, or in no orbital, as between the atoms. Most metals' empty p shells aren't projected on, so their neighbours' counts and shares take in part of that weight.", "The remaining notes are on the crystal's structure and ground state.", "In our tests on oxides, the gap in r²SCAN with a U missed measured ones by 0.5 eV on average, and was about as often too wide as too narrow.", "r²SCAN+U can choose the wrong magnetic order, or give one to a crystal that really has none."], "caution": "The crystal's structure or ground state is in some doubt; see the notes after the results.", "structure": {"origin_choice": 2, "cell": {"a": 6.098, "c": 8.138}, "sites": [["Mg", "4a", 0, 0.25, 0.125], ["Mn", "8d", 0, 0, 0.5], ["O", "16f", 0.0294, 0.0146, 0.7343]], "relaxed_in": "r²SCAN+U (U = 1.7 eV on Mn)", "starting_structure": "a calculated one from the Materials Project"}, "values": {"filled_shells": {"Mn 3d": {"electrons_per_atom": 4.9, "centre_eV": -3.87, "lower_mark_eV": -6.0, "upper_mark_eV": -1.3}, "O 2p": {"electrons_per_atom": 5.2, "centre_eV": -3.78, "lower_mark_eV": -5.9, "upper_mark_eV": -1.7}}, "shares_within_0.3_eV_of_the_valence_band_top_percent": {"O 2p": 54, "Mn 3d": 42, "the rest": 4}, "shares_within_0.3_eV_of_the_conduction_band_bottom_percent": {"Mn 3d": 56, "O 2p": 33, "the rest": 11}, "shares_of_the_highest_filled_state_percent": {"O 2p": 56, "Mn 3d": 42, "the rest": 2}, "shares_of_the_lowest_empty_state_percent": {"Mn 3d": 55, "O 2p": 32, "the rest": 13}}, "ground_state": {"method": "r²SCAN+U", "program": "our DFT code", "energy_above_hull_meV_per_atom": 18, "magnetic_order": "antiferromagnetic"}, "notes_on_the_results": {"notes": ["The remaining notes are on the crystal's structure and ground state.", "The crystal lies 18 meV per atom above another structure of this formula, a measured one (COD 1528844) in space group I4_1/amd.", "In rougher runs, whose k-points may differ, another magnetic order lies only 0.8 meV per Mn below the one that is given, and has a gap in r²SCAN+U that is about 0.4 eV wider.", "The electrons with a U may settle in several states, and this is the lowest that a search found in this cell."]}, "run_times": {"this_property": ["Our DFT code, r²SCAN+U single point with density of states (14 atoms, 6×6×6 k-mesh, 13×13×13 k-mesh for the density of states, spin-polarised): 78 s on 16 vCPUs (AMD EPYC)."]}}